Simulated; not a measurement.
{"formula": "SrV2(P2O7)2", "space_group": "P-1", "property": "Bader charges", "method": {"name": "r²SCAN+U (U = 1 eV on V), with Bader's analysis of the density", "program": "our DFT code", "known_error": "In our tests on over 100 crystals, our DFT code's and VASP's mean charges of an element differed by 0.01 e in the median, and by about 0.3 e at most, in perchlorates, where our DFT code's match a calculation with all the electrons."}, "notes": ["Sites are numbered by element in the order of the structure's list, and are given only where an element's atoms differ by 0.05 e or more.", "A Bader charge is not an oxidation state: in a salt it's usually smaller, and in an alloy it also counts how the atoms share the space.", "Our own script averages the atoms' charges, and gives any maximum of the density on a bond between two like atoms of a non-metal or metalloid to those atoms.", "The remaining notes are on the crystal's structure and ground state.", "In our tests on oxides, the gap in r²SCAN with a U missed measured ones by 0.5 eV on average, and was about as often too wide as too narrow.", "r²SCAN+U can choose the wrong magnetic order, or give one to a crystal that really has none."], "caution": "The crystal's structure or ground state is in some doubt; see the notes after the results.", "values": {"mean_charges_e": {"Sr": 1.73, "V": 2.07, "P": 3.89, "O": -1.53}, "charges_of_unlike_sites_e": {"V1": 2.1, "V2": 2.05, "O1": -1.52, "O2": -1.52, "O3": -1.54, "O4": -1.6, "O5": -1.5, "O6": -1.49, "O7": -1.55}, "mean_basin_volumes_Å3": {"Sr": 18.2, "V": 7.9, "P": 2.8, "O": 15.3}}, "structure": {"cell": {"a": 4.815, "b": 7.142, "c": 7.881, "alpha": 89.69, "beta": 87.43, "gamma": 73.28}, "sites": [["Sr", "1a", 0, 0, 0], ["V", "1b", 0, 0, 0.5], ["V", "1e", 0.5, 0.5, 0], ["P", "2i", 0.0285, 0.3839, 0.2471], ["P", "2i", 0.3819, 0.2266, 0.7038], ["O", "2i", 0.085, 0.2011, 0.3506], ["O", "2i", 0.12, 0.6481, 0.9153], ["O", "2i", 0.1771, 0.0979, 0.7096], ["O", "2i", 0.1975, 0.4433, 0.6506], ["O", "2i", 0.3012, 0.4424, 0.2073], ["O", "2i", 0.3827, 0.8276, 0.4335], ["O", "2i", 0.4885, 0.2371, 0.884]], "relaxed_in": "r²SCAN+U (U = 1 eV on V)", "starting_structure": "a calculated one from the Materials Project"}, "ground_state": {"method": "r²SCAN+U", "program": "our DFT code", "energy_above_hull_meV_per_atom": 0, "magnetic_order": "ferromagnetic", "kind_of_order_is_decided_in_this_method": false}, "notes_on_the_results": {"notes": ["The remaining notes are on the crystal's structure and ground state.", "The magnetic order is undecided, since the lowest states are too close to rank with confidence.", "The gap depends on the order: in r²SCAN+U and on the same k-points, another state, with opposed spins and no net moment, has a gap that is 0.07 eV wider."]}, "run_times": {"this_property": ["Our DFT code, r²SCAN+U single point with Bader charges (21 atoms, 192 k-points, spin-polarised): 1.9 min on 16 vCPUs (AMD EPYC)."]}}